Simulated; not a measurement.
{"formula": "CeI2Br2", "space_group": "C2/c", "property": "Bader charges", "method": {"name": "r²SCAN+rVV10, with Bader's analysis of the density", "program": "our DFT code", "known_error": "In our tests on over 100 crystals, our DFT code's and VASP's mean charges of an element differed by 0.01 e in the median, and by about 0.3 e at most, in perchlorates, where our DFT code's match a calculation with all the electrons."}, "notes": ["A Bader charge is not an oxidation state: in a salt it's usually smaller, and in an alloy it also counts how the atoms share the space.", "Our own script averages the atoms' charges, and gives any maximum of the density on a bond between two like atoms of a non-metal or metalloid to those atoms.", "The values leave out spin–orbit coupling.", "The remaining notes are on the crystal's structure and ground state.", "r²SCAN leaves the 4f electron of trivalent Ce at the Fermi level, which can make an insulator a metal. A partly filled 4f shell has several states in r²SCAN, and a calculation can end in one that is up to 0.1 eV per atom above the lowest.", "With spin–orbit coupling a gap in r²SCAN+rVV10 is usually too narrow, so it needn't be nearer the real one than the gap without."], "caution": "The crystal's structure or ground state is in some doubt; see the notes after the results.", "values": {"mean_charges_e": {"Ce": 1.92, "I": -0.45, "Br": -0.51}, "mean_basin_volumes_Å3": {"Ce": 20.0, "I": 46.8, "Br": 41.7}}, "structure": {"cell": {"a": 13.411, "b": 8.038, "c": 7.343, "beta": 90.29}, "sites": [["Ce", "4e", 0, 0.1711, 0.25], ["I", "8f", 0.128, 0.1228, 0.9101], ["Br", "8f", 0.1283, 0.3814, 0.4037]], "relaxed_in": "r²SCAN+rVV10", "starting_structure": "a calculated one, made by putting other elements into a structure from the Materials Project or the Crystallography Open Database and relaxing it with the learned potential PET-OMat"}, "ground_state": {"method": "r²SCAN+rVV10", "program": "our DFT code", "energy_above_hull_meV_per_atom": 141, "magnetic_order": "none"}, "notes_on_the_results": {"notes": ["The remaining notes are on the crystal's structure and ground state.", "At its size, the gap in r²SCAN+rVV10 is typically 20 to 40% too narrow, by our tests, and can be under half the real one.", "Its Ce comes out tetravalent, with no moment, which is doubtful in a compound without N, O, F or Cl: in our tests Ce was trivalent in all 30 such compounds that had a gap and a measured structure, though most of their formulas ask for that. So the real crystal, if it exists, may have moments on Ce, and then a narrower gap or none, whatever the method's usual error."]}, "run_times": {"this_property": ["Our DFT code, r²SCAN+rVV10 single point with Bader charges (10 atoms, 96 k-points): 33 s on 16 vCPUs (Intel Xeon)."]}}